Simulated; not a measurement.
{"formula": "Mo2Co3Ga", "space_group": "P6_3/mmc", "property": "optical response and colour of a metal", "method": {"name": "r²SCAN", "program": "dft", "known_error": "In our tests on 21 metals, its reflectance near 633 nm missed the measured one by 4 percentage points in the median, but by 19 to 28 in copper, TiN and AuAl₂, and in an earlier test by 38 in VN."}, "notes": ["The spectrum is that of independent particles, without local fields or spin–orbit coupling. The free electrons' damping isn't calculated, but taken as 0.1 eV. The transitions between bands are smeared by 0.1 eV, and their lifetimes, which would smooth peaks and dips, are left out.", "A reflectance is a flat surface's at normal incidence, and the colour is that of its mirror reflection in daylight. They and ε are means over polarisations. The film is free-standing and has that mean ε, and the sunlight is AM1.5G. The sphere is far smaller than the wavelength, and a value for a range is a mean over photon energy. The dip is the lowest clear local minimum from 390 to 750 nm, and its place is only rough.", "These are the figures of the magnetic order that is given, and can change much with that order. The plasma energy and colour can be far off if the moments are false.", "The lowest plasmon is taken as the first energy at which ε₁ rises through zero with an ε₂ under 2, or under 5 if that zero is sharp. The strongest peak of energy loss can lie far higher. Over 8 eV ε₁ often grazes zero, so the plasmon can be many eV wide, and another zero could have counted. Its energy hasn't been tested against measurement.", "The remaining notes are on the crystal's structure and ground state.", "r²SCAN puts the magnetic metals Cr, Fe and Co too low in energy beside many of their compounds, so one that has been made can seem unstable, most of all where that element is among its competing phases.", "r²SCAN can give a metal moments that are too large, or that the real one lacks, and can choose the wrong order."], "structure": {"cell": {"a": 4.735, "c": 7.92}, "sites": [["Mo", "4f", "1/3", "2/3", 0.0683], ["Co", "6h", 0.8275, 0.655, 0.25], ["Ga", "2a", 0, 0, 0]], "relaxed_in": "r²SCAN", "starting_structure": "a calculated one, made by putting other elements into a structure from the Materials Project or the Crystallography Open Database and relaxing it with the learned potential PET-OMat"}, "values": {"unscreened_plasma_energy_of_free_electrons_eV": 3.35, "least_unscreened_plasma_energy_over_polarisations_eV": 3.03, "polarisation_of_plasmon_and_onset": "along c", "lowest_plasmon_eV": 20.56, "interband_onset_eV": null, "reflectance_percent": {"450 nm": 57, "550 nm": 60, "633 nm": 60, "650 nm": 60}, "permittivity_at_633_nm": {"ε1": 1.1, "ε2": 30}, "dip_in_reflectance": {"wavelength_nm": 430, "reflectance_percent": 55}, "interband_ε2": {"0.5 eV": 84, "0.75 eV": 64, "1 eV": 52, "1.25 eV": 42, "1.5 eV": 33, "2 eV": 30, "3 eV": 22, "5 eV": 8.3}, "colour_CIELAB": {"L*": 82, "a*": -2, "b*": 3, "C*": 3}, "sunlight_absorbed_by_an_opaque_piece_percent": 38, "daylight_through_a_10_nm_film_percent": 15, "width_of_hyperbolic_range_eV": 0.0, "absorption_of_a_small_sphere_in_water_um2_per_um3": {"400 to 700 nm": 10, "700 to 1350 nm": 3.7}, "mean_interband_ε2_from_800_to_2500_nm": 53}, "ground_state": {"method": "r²SCAN", "program": "dft", "energy_above_hull_meV_per_atom": 80, "magnetic_order": "ferromagnetic"}, "notes_on_the_results": {"notes": ["The free electrons' plasma energy is 3.35 eV (3.0 across c and 3.9 along c). The plasmon is given for light polarised along c, where the crystal conducts best. That polarisation's ε₁ first rises through zero at 1.07 eV, but with an ε₂ of 36 that is too damped to count as a plasmon. The lowest zero that is sharp, or has little loss, is the plasmon at 20.56 eV.", "For light polarised along c, the ε₂ of the transitions between bands is already over 1 at 0.3 eV, the lowest energy that is looked at, so no onset is given. A clear window, in which it stays under 1 just above the plasmon, is looked for only where the plasmon lies under 5 eV.", "At 633 nm, by axis, ε is 3.0 + 29i across c and −2.7 + 33i along c. Depending on the polarisation, it reflects 58% across c and 63% along c, a contrast of 5 points.", "The absorption of a small sphere of it in water has no strong, clear peak between 0.5 and 5 eV, but rises to 63 μm² per μm³ by 5 eV. The sphere's plasmon needs ε₁ near −3.5 and a small ε₂.", "From 0.39 eV to 1.56 eV, ε₁ is negative for one polarisation and positive for another, and that is the widest of several such stretches. But to count as hyperbolic it has to be larger in size than ε₂ in both, and no such range is 0.05 eV wide. Within that stretch it comes nearest at 0.48 eV, where ε is 18 + 96i across c and −40 + 88i along c."]}, "run_times": {"this_property": ["r²SCAN single point with independent-particle optics (12 atoms, 968 k-points, 199 bands, k·p interpolation between the k-points, spin-polarised): 1.7 min on 16 vCPUs (Intel Xeon)."]}}